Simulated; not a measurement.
{"formula": "YSe2", "space_group": "Immm", "property": "electric field gradients and quadrupole couplings", "method": {"name": "r²SCAN+rVV10", "program": "dft", "known_error": "In our tests on 74 crystals, 83 quadrupole couplings of various elements lay typically 10% from the measured ones, and within 25% four times in five, though small ones can be far off."}, "notes": ["The gradients are for atoms at rest. Vzz is the tensor's principal value of largest size. A site's number counts its element's sites in the structure's order."], "caution": "The crystal's structure or ground state is in some doubt; see the notes after the results.", "structure": {"cell": {"a": 4.062, "b": 5.643, "c": 13.27}, "sites": [["Y", "4i", 0, 0, 0.3496], ["Se", "4g", 0, 0.2878, 0], ["Se", "4j", 0.5, 0, 0.2057]], "relaxed_in": "r²SCAN+rVV10", "starting_structure": "a calculated one from the Materials Project"}, "values": {"sites": {"Y": {"Vzz_1e21_V_per_m2": 1.44, "asymmetry": 0.56}, "Se1": {"Vzz_1e21_V_per_m2": 56.5, "asymmetry": 0.08, "Vzz_axis": "along b (towards a neighbouring Se)"}, "Se2": {"Vzz_1e21_V_per_m2": -3.73, "asymmetry": 0.08, "Vzz_axis": "along a"}}}, "ground_state": {"method": "r²SCAN+rVV10", "program": "dft", "energy_above_hull_meV_per_atom": 41, "magnetic_order": "none"}, "notes_on_the_results": {"notes": ["By Löwdin's projections, Se1's p orbital along the axis of Vzz holds 1.03 electrons, and the two across it 1.67 each on average; Se2's p orbital along the axis of Vzz holds 1.59 electrons, and the two across it 1.57 each on average. These counts move charge from anions to cations, so they compare only between sites with like neighbours, and to about 0.03 electron. In our tests such counts followed large changes of a gradient, but not always those of about 10%.", "The remaining notes are on the crystal's structure and ground state.", "Another structure of this formula, one built by analogy with a form of PmSe₂, in space group P2_1/c, lies 29 meV per atom below the crystal.", "In r²SCAN+rVV10, a gap as narrow as this crystal's is often half the real one, or less."]}, "run_times": {"this_property": ["r²SCAN+rVV10 single point with electric field gradients (6 atoms, 240 k-points): 12 s on 4 vCPUs (AMD EPYC).", "r²SCAN+rVV10 single point (6 atoms, 240 k-points): 15 s on 4 vCPUs (AMD EPYC).", "Together these used 1.8 vCPU-minutes."]}}